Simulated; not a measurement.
{"reaction": "TiBr4 → TiBr3 + Br", "what": "Loss of Br from titanium tetrabromide as a radical, in the gas", "about": "Each species is calculated as one uncharged molecule in vacuum, in its lowest form found, whatever its form in a real solid, liquid or vapour. Molecules are chosen to fill series, and some have never been made.", "series": ["Loss of Br from MBr4 as a radical, in the gas", "Loss of X from TiX4 as a radical, in the gas", "Loss of Br from TiBr3Z as a radical, in the gas", "Loss of Br from TiBrZ3 as a radical, in the gas", "Loss of Br from TiBrₙCp₄₋ₙ as a radical, in the gas", "Loss of Br from TiBrₙ as a radical, in the gas"], "method": {"program": "The DFT code, in Gaussian basis sets, with all electrons and scalar relativity (X2C).", "structures": "Shapes, conformers and spins were searched with the learned potential OrbMol-v2. The lowest few of each spin were then relaxed in PBE0-D3(BJ), which also gave the harmonic vibrations. That used x2c-TZVPPall on C and H, and the energies' basis on other atoms.", "energies": "Single points on those structures, each with a search for lower electronic states, in x2c-TZVPPall (quadruple zeta from K on) with added diffuse functions, and with no counterpoise correction. Open shells are unrestricted, and so is a singlet where that lowers it. Each species has the spin that is lowest in ωB97M-V, which is the main method. ωB97M(2) is a double hybrid. Its second-order term can fail badly for a partly filled d shell, above all in the first row.", "CCSD(T)": "On restricted Hartree–Fock orbitals, in x2c-TZVPPall, plus MP2's change on going to x2c-QZVPPall with added diffuse functions. Hf to Hg instead have cc-pwCVTZ-PP and cc-pwCVQZ-PP, with core potentials. The valence is correlated, with any shells just under it, and the rest is frozen. It isn't extrapolated to a complete basis.", "thermal_terms": "An ideal gas at 1 bar, of rigid rotors with PBE0-D3(BJ)'s unscaled harmonic vibrations. The entropy of modes under about 100 cm⁻¹ is damped by Grimme's formula. Only one conformer counts, so entropies and free energies of floppy molecules are rough. All the methods share these terms, and the spin–orbit shift.", "charges_and_bond_orders": "Intrinsic charges and spin populations come from the DFT code's own form of intrinsic atomic orbitals, and bond orders are Wiberg–Mayer indices in similar orbitals.", "spin_orbit_coupling": "Only degenerate radicals' first-order lowering is counted, from their PBE0 orbitals, or for a free atom from the DFT code's built-in PBE atom."}, "check_against_measurements": "On 30 measured transition metals' bond enthalpies (nearly all to F, Cl or methyl, and none of them to Zr or Hf), ωB97M-V is off by a mean of 18 kJ/mol (4.8%), and passes the marks that were set beforehand. Its changes between like molecules are 23% off, and 47 of the 49 clear ones have the right sign. The other methods' mean errors are PBE0-D3(BJ) 3.7%, r²SCAN-D4 6.2%, ωB97M(2) 5.3%, CCSD(T) 3.8% on 25. CCSD(T)'s leaves out 1 case with a free Cu atom or opposed spins, withheld by a rule made after this check showed that such values can be far off.", "check_of_the_search": "Of 139 random reactions that were searched again, with 2.5 times the effort and other random starts, 0 of 263 species and 2 of 32 saddles came out over 4 kJ/mol lower. The largest fall in a barrier was 41 kJ/mol (13%). The reaction enthalpies moved by a mean of 0.1 kJ/mol (0.04%). That leaves out 1 whose repeat hadn't ended.", "doubts": ["Some of these results are doubtful; see the notes after them."], "products_less_reactants": {"enthalpy_at_298_K_kJ_per_mol": {"ωB97M-V": 271.9, "PBE0-D3(BJ)": 302.8, "r²SCAN-D4": 338.3, "ωB97M(2)": 322.6, "CCSD(T)": 316.0}, "agreement": "The 5 values agree on its sign. They span 66 kJ/mol, or 24% of ωB97M-V's.", "its_parts_kJ_per_mol": {"ωB97M-V electronic energy": 289.4, "spin–orbit shift": -15.4, "PBE0-D3(BJ) zero-point energy": -3.7, "heating to 298 K": 1.6}, "PBE0-D3(BJ)_entropy_at_298_K_J_per_mol_K": 150, "ωB97M-V_Gibbs_energy_at_1_bar_kJ_per_mol": {"298 K": 227, "500 K": 196, "700 K": 165}, "D3(BJ)_dispersion's_part_of_PBE0's_value_kJ_per_mol": 11.4}, "the_broken_bond_in_PBE0-D3(BJ)": {"ligand": "Br", "distances_Å": {"Ti–Br": 2.311}, "bond_order": 1.12, "relaxed_force_constant_N_per_m": 223, "ligand's_intrinsic_charge_e": -0.26, "ligand's_Bader_charge_e": -0.48, "electronic_energy_to_part_the_unrelaxed_fragments_kJ_per_mol": 349, "their_relaxation_afterwards_kJ_per_mol": {"the rest": -29, "the ligand": 0}}, "ceilings_on_the_rate": {"method": "A rough ceiling, as no path was searched: the equilibrium constant, times the rate at which the two products would rejoin if every collision of hard spheres 5 Å across did so, and at most kT/h. A barrier to rejoining, a change of spin or the need to line up makes the real rate lower, perhaps by powers of ten. It's the forward rate alone, in the high-pressure limit, so a small molecule at a reactor's pressure can be far slower, and a surface far faster. The rates aren't checked against measurements, and an error of 10 kJ/mol changes one 8-fold at 300 °C. The methods share their entropies, whose error can be tenfold too, and isn't in the spread.", "200 °C": {"log10_of_the_rate_per_s": {"ωB97M-V": -12.4, "PBE0-D3(BJ)": -15.8, "r²SCAN-D4": -19.8, "ωB97M(2)": -18.0, "CCSD(T)": -17.3}, "spread_across_methods_in_powers_of_ten": 7.3, "in_ωB97M-V": {"set_by": "the products' parting", "ΔH_kJ_per_mol": 271, "log10_of_the_prefactor_of_exp(−ΔH/RT)_per_s": 17.5}}, "300 °C": {"log10_of_the_rate_per_s": {"ωB97M-V": -7.2, "PBE0-D3(BJ)": -10.0, "r²SCAN-D4": -13.3, "ωB97M(2)": -11.8, "CCSD(T)": -11.2}, "spread_across_methods_in_powers_of_ten": 6.0, "in_ωB97M-V": {"set_by": "the products' parting", "ΔH_kJ_per_mol": 271, "log10_of_the_prefactor_of_exp(−ΔH/RT)_per_s": 17.5}}, "400 °C": {"log10_of_the_rate_per_s": {"ωB97M-V": -3.5, "PBE0-D3(BJ)": -5.9, "r²SCAN-D4": -8.7, "ωB97M(2)": -7.5, "CCSD(T)": -7.0}, "spread_across_methods_in_powers_of_ten": 5.1, "in_ωB97M-V": {"set_by": "the products' parting", "ΔH_kJ_per_mol": 271, "log10_of_the_prefactor_of_exp(−ΔH/RT)_per_s": 17.5}}}, "species": [{"species": "TiBr4", "name": "titanium tetrabromide", "formula": "Br4Ti", "spin": "singlet", "starts_relaxed": {"by the learned potential": 16, "by DFT, until clearly higher": 3}, "in_PBE0-D3(BJ)": {"bonds_to_the_centre": [{"ligand": "Br", "count": 4, "distances_Å": {"Ti–Br": 2.311}, "bond_order": 1.12, "relaxed_force_constant_N_per_m": 223, "ligand's_intrinsic_charge_e": -0.26}], "angles_degrees": {"Br–Ti–Br": [109, 110]}, "centre's_charge_e": {"intrinsic": 1.04, "Bader": 1.91}, "dipole_moment_D": 0.0, "highest_filled_level_eV": -8.73, "orbital_gap_eV": 5.1, "zero_point_energy_kJ_per_mol": 11.0, "entropy_at_298_K_J_per_mol_K": 387, "strongest_harmonic_infrared_bands_[cm⁻¹,km/mol]": [[399, 279]], "atoms_Å": "Ti 0.000 0.000 0.000; Br 1.681 -1.258 -0.967; Br 0.692 2.196 0.197; Br -0.484 -0.845 2.096; Br -1.889 -0.092 -1.327"}}, {"species": "TiBr3", "name": "titanium tribromide", "formula": "Br3Ti", "spin": "doublet", "⟨S²⟩_in_ωB97M-V": 0.754, "starts_relaxed": {"by the learned potential": 16, "by DFT, until clearly higher": 5}, "in_PBE0-D3(BJ)": {"bonds_to_the_centre": [{"ligand": "Br", "count": 3, "distances_Å": {"Ti–Br": 2.337}, "bond_order": 1.02, "relaxed_force_constant_N_per_m": 209, "ligand's_intrinsic_charge_e": -0.37}], "angles_degrees": {"Br–Ti–Br": [120]}, "centre's_charge_e": {"intrinsic": 1.1, "Bader": 1.71}, "centre's_intrinsic_spin_population": 1.11, "dipole_moment_D": 0.0, "highest_filled_level_eV": -7.65, "orbital_gap_eV": 4.44, "zero_point_energy_kJ_per_mol": 7.3, "entropy_at_298_K_J_per_mol_K": 362, "strongest_harmonic_infrared_bands_[cm⁻¹,km/mol]": [[400, 230]], "atoms_Å": "Ti 0.000 0.000 0.000; Br 1.123 -1.369 -1.525; Br 0.031 2.321 -0.271; Br -1.153 -0.951 1.796"}}, {"species": "Br", "name": "bromine atom", "formula": "Br", "smiles": "[Br]", "spin": "doublet", "⟨S²⟩_in_ωB97M-V": 0.752}], "notes_on_the_results": {"doubts": ["ωB97M-V's reaction energy is 44 kJ/mol below CCSD(T)'s 334 (both electronic), so the main value is unsure."]}, "run_times": ["search over shapes, conformers and spins, with the learned potential OrbMol-v2, 2 runs (4 to 5 atoms): 12 to 17 s each on 4 vCPUs (AMD EPYC).", "PBE0-D3(BJ) relaxations and vibrations, in the DFT code, 3 runs (1 to 5 atoms): 7 to 1,743 s each on 4 vCPUs (AMD EPYC, Intel Xeon).", "single points in four functionals, with PBE0's charges and bond orders, in the DFT code, 3 runs (1 to 5 atoms): 12 to 247 s each on 4 vCPUs (AMD EPYC, Intel Xeon).", "CCSD(T) in a triple-zeta basis, and MP2 in a quadruple-zeta one, in the DFT code, 2 runs (4 to 5 atoms): 56 to 447 s each on 16 vCPUs (AMD EPYC).", "CCSD(T) in a triple-zeta basis, and MP2 in a quadruple-zeta one, in the DFT code (1 atoms): 4 s on 4 vCPUs (AMD EPYC).", "PBE0-D3(BJ) single points of the two unrelaxed fragments, in the DFT code (4 atoms): 35 s on 4 vCPUs (AMD EPYC)."]}